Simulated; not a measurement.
{"formula": "YScNi2", "space_group": "Amm2", "property": "relaxed structure and formation energy", "method": {"name": "r²SCAN", "program": "dft", "known_error": "On alloys and other crystals with few anions or none in our tests, it missed measured formation enthalpies by 0.05 eV per atom and volumes by 1.5% on average. Its competing phases and elements may have used any of our builds. Put on one zero, their energies agreed within 0.13 meV per atom in nine of ten, but about one magnetic run in fifty ended in another state."}, "notes": ["A learned potential took the relaxation's first steps, and DFT finished it. No distortion of lower symmetry was looked for, except any that an order of spins or orbitals brings, so the crystal may be unstable against one.", "The hull is built from a list of measured and predicted phases of these elements, in the same method. Most of those were relaxed by a learned potential and then loosely by DFT, which in a few left the potential's cell as it was.", "In our tests the cohesive energies of 22 transition metals missed by 0.4 eV per atom on average, and a compound carries its elements' errors in proportion.", "The states at the Fermi level are averaged over about 0.1 eV.", "A label such as Ni1 counts that element's sites, in the structure's order.", "The formation energy is relative to hcp Y (ferromagnetic in r²SCAN, unlike the real metal; the moments lower that metal by about 40 meV per Y atom), hcp Sc (ferromagnetic in r²SCAN, unlike the real metal; the moments lower that metal by about 40 meV per Sc atom) and ferromagnetic fcc Ni.", "Our list of phases has no other structure of this formula, so none was compared."], "structure": {"cell": {"a": 4.094, "b": 3.602, "c": 9.893}, "sites": [["Y", "2a", 0, 0, 0], ["Sc", "2b", 0.5, 0, 0.2796], ["Ni", "2a", 0, 0, 0.7202], ["Ni", "2b", 0.5, 0, 0.5797]], "relaxed_in": "r²SCAN", "before_relaxation": {"source": "a calculated one from the Alexandria database", "space_group": "Amm2", "cell": {"a": 4.197, "b": 3.556, "c": 9.904}, "sites": [["Y", "2a", 0, 0, 0], ["Sc", "2b", 0.5, 0, 0.279], ["Ni", "2a", 0, 0, 0.7208], ["Ni", "2b", 0.5, 0, 0.5757]]}}, "values": {"formation_energy_eV_per_atom": -0.382, "energy_above_hull_meV_per_atom": 38, "cohesive_energy_eV_per_atom": 4.75, "band_gap_eV": 0.0, "states_at_fermi_level_per_eV_per_atom": 0.74, "unenhanced_sommerfeld_coefficient_mJ_per_K2_per_mol_of_atoms": 1.75, "density_g_per_cm3": 5.72, "volume_Å3_per_atom": 18.24, "magnetic_order": "none", "dimensions_of_bonding": 3, "is_polar": true, "nearest_neighbours_Å": {"Ni–Ni": 2.47, "Sc–Ni": 2.67, "Y–Ni": 2.77}, "neighbours": {"Y": "7 Ni (1 at 2.77, 2 at 2.83 and 4 at 2.84 Å), 6 Sc (2 at 3.44 and 4 at 3.49 Å) and 2 Y at 3.60 Å", "Sc": "7 Ni (2 at 2.67, 4 at 2.79 and 1 at 2.97 Å), 6 Y (2 at 3.44 and 4 at 3.49 Å) and 2 Sc at 3.60 Å", "Ni1": "2 Ni at 2.47 Å (112° apart), 3 Y (1 at 2.77 and 2 at 2.83 Å) and 4 Sc at 2.79 Å", "Ni2": "2 Ni at 2.47 Å, 3 Sc (2 at 2.67 and 1 at 2.97 Å) and 4 Y at 2.84 Å"}, "lowest_mixture_of_other_formulas": [{"formula": "ScNi", "space_group": "Pm-3m", "share_of_atoms": 0.5, "formation_energy_eV_per_atom": -0.466, "structure_is_from": "the Materials Project"}, {"formula": "YNi", "space_group": "Pnma", "share_of_atoms": 0.5, "formation_energy_eV_per_atom": -0.374, "structure_is_from": "the Materials Project"}], "energy_above_that_mixture_meV_per_atom": 38}, "notes_on_the_results": {"notes": ["The relaxed crystal is itself among the listed phases, one from Alexandria.", "No lower state came from starting with parallel or opposed spins."]}, "run_times": {"relaxation_and_ground_state": ["The learned potential PET-OMat, first guess at the structure, which DFT may not use (4 atoms): 11 s on 4 vCPUs (AMD EPYC).", "r²SCAN single point, 10 runs: from 5 s (4 atoms, 480 k-points, light settings) to 30 s (8 atoms, 320 k-points, spin-polarised, light settings) on 4 vCPUs (AMD EPYC), summing to 1.9 min.", "r²SCAN single point, 2 runs (8 atoms, 270 k-points, spin-polarised, light settings): 11 s each on 16 vCPUs (AMD EPYC).", "r²SCAN relaxation (4 atoms, 576 k-points, 7 steps): 21 s on 4 vCPUs (AMD EPYC).", "r²SCAN relaxation (4 atoms, 3,024 k-points, 8 steps): 31 s on 16 vCPUs (AMD EPYC).", "r²SCAN single point with band energies (4 atoms, 576 k-points, bands at 481 k-points): 28 s on 4 vCPUs (AMD EPYC).", "Together these used 26 vCPU-minutes."]}}